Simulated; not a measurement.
{"formula": "Sr3Ag2Bi3", "space_group": "Cmcm", "property": "optical response and colour of a metal", "method": {"name": "r²SCAN+rVV10", "program": "dft", "known_error": "In our tests on 21 metals, its reflectance near 633 nm missed the measured one by 4 percentage points in the median, but by 19 to 28 in copper, TiN and AuAl₂, and in an earlier test by 38 in VN."}, "notes": ["The spectrum is that of independent particles, without local fields or spin–orbit coupling. The free electrons' damping isn't calculated, but taken as 0.1 eV. The transitions between bands are smeared by 0.1 eV, and their lifetimes, which would smooth peaks and dips, are left out.", "A reflectance is a flat surface's at normal incidence, and the colour is that of its mirror reflection in daylight. They and ε are means over polarisations. The film is free-standing and has that mean ε, and the sunlight is AM1.5G. The sphere is far smaller than the wavelength, and a value for a range is a mean over photon energy.", "r²SCAN+rVV10 puts the filled d bands of Ag too high, so any transitions from them begin too low, in a true metal by some tenths of an eV.", "The lowest plasmon is taken as the first energy at which ε₁ rises through zero with an ε₂ under 2, or under 5 if that zero is sharp. The strongest peak of energy loss can lie far higher. Over 8 eV ε₁ often grazes zero, so the plasmon can be many eV wide, and another zero could have counted. Its energy hasn't been tested against measurement."], "values": {"unscreened_plasma_energy_of_free_electrons_eV": 1.96, "least_unscreened_plasma_energy_over_polarisations_eV": 1.77, "polarisation_of_plasmon_and_onset": "along a", "lowest_plasmon_eV": 11.45, "interband_onset_eV": null, "reflectance_percent": {"450 nm": 48, "550 nm": 41, "633 nm": 41, "650 nm": 40}, "permittivity_at_633_nm": {"ε1": 11, "ε2": 12}, "interband_ε2": {"0.5 eV": 15, "0.75 eV": 8.3, "1 eV": 8.1, "1.25 eV": 9.1, "1.5 eV": 11, "2 eV": 12, "3 eV": 16, "5 eV": 5.7}, "colour_CIELAB": {"L*": 71, "a*": 1, "b*": -6, "C*": 6}, "sunlight_absorbed_by_an_opaque_piece_percent": 59, "daylight_through_a_10_nm_film_percent": 31, "width_of_hyperbolic_range_eV": 0.0, "absorption_of_a_small_sphere_in_water_um2_per_um3": {"400 to 700 nm": 11, "700 to 1350 nm": 4.5}, "mean_interband_ε2_from_800_to_2500_nm": 9.6}, "structure": {"cell": {"a": 4.825, "b": 12.367, "c": 16.538}, "sites": [["Sr", "4c", 0, 0.1534, 0.25], ["Sr", "8f", 0, 0.4185, 0.1028], ["Ag", "8f", 0, 0.2725, 0.6038], ["Bi", "4c", 0, 0.8615, 0.25], ["Bi", "8f", 0, 0.1265, 0.0463]], "relaxed_in": "r²SCAN+rVV10", "starting_structure": "a calculated one from the Alexandria database"}, "ground_state": {"method": "r²SCAN+rVV10", "program": "dft", "energy_above_hull_meV_per_atom": 66, "magnetic_order": "none"}, "notes_on_the_results": {"notes": ["The free electrons' plasma energy is 1.96 eV (2.2 along a, 1.9 along b and 1.8 along c). The plasmon is given for light polarised along a, where the crystal conducts best. That polarisation's ε₁ first rises through zero at 0.67 eV, but with an ε₂ of 10 that is too damped to count as a plasmon. The lowest zero that is sharp, or has little loss, is the plasmon at 11.45 eV.", "Up to 8 eV, the mean ε₂ of the transitions between bands has a local peak of 18 at 2.7 eV. For light polarised along a, the ε₂ of the transitions between bands is already over 1 at 0.3 eV, the lowest energy that is looked at, so no onset is given. A clear window, in which it stays under 1 just above the plasmon, is looked for only where the plasmon lies under 5 eV.", "At 633 nm, depending on the polarisation, it reflects 38% along a, 44% along b and 40% along c, a contrast of 6 points.", "The absorption of a small sphere of it in water has no strong, clear peak between 0.5 and 5 eV, but rises to 86 μm² per μm³ by 5 eV. The sphere's plasmon needs ε₁ near −3.5 and a small ε₂.", "From 3.03 eV to 3.45 eV, ε₁ is negative for one polarisation and positive for another, and that is the widest of several such stretches. But to count as hyperbolic it has to be larger in size than ε₂ in both, and no such range is 0.05 eV wide. Within that stretch it comes nearest at 3.19 eV, where ε is 2.6 + 15i along a, −0.44 + 15i along b and −3.0 + 16i along c."]}, "run_times": {"this_property": ["r²SCAN+rVV10 single point with independent-particle optics (16 atoms, 180 k-points, 277 bands, k·p interpolation between the k-points): 4.1 min on 16 vCPUs (Intel Xeon)."]}}